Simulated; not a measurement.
{"fragment": "AlH(CH3)Cl", "formula": "AlCH4Cl", "face": "NiAl(100)", "about": "Part of a network of reactions for the thermal atomic layer deposition of NiAl on itself. The slab was cut from the crystal at rev-vdW-DF2's lattice (a = 2.881 Å), and is 8.6 Å thick, with its lowest 57% of atoms held and Al outermost. In rev-vdW-DF2 its surface energy is 26% above that of the lowest face that was tried, (110), at chemical potentials midway between those of the film's equilibria with its two neighbouring solids. In rev-vdW-DF2's tests of this slab with Cl, CO and an adatom, a finer k-mesh than the energies' moved an energy of adsorption by up to 0.02 eV (1.4%), a wider cell (where the site was the same) by 0.007 eV (0.4%), and more held layers by 0.03 eV (1.9%), where the percentages are of those energies' mean size.", "method": "Plane-wave PAW DFT. rev-vdW-DF2 made the structures and vibrations, from starts that learned potentials proposed, and r²SCAN+rVV10, optB88-vdW and RPBE are single points on those structures. optB88-vdW is close kin to rev-vdW-DF2, so their agreement shows little, and RPBE has no dispersion, so it binds large fragments too weakly. A star marks what is adsorbed. Each fragment is alone in its cell on a clean face, where a film that grows is crowded and rough. Energies are electronic, with no zero-point energy unless they say so. The slab is Al48Ni36, with its lowest 48 atoms held, in a cell of 1.00 nm² by 27.5 Å, with a dipole correction. Its k-mesh is 2×2 shifted for structures and 3×3 shifted for energies, which are extrapolated from a Gaussian smearing of 0.2 eV. Each energy had a search for lower electronic states. rev-vdW-DF2's also tested for a magnet, and the other methods have spin only where it found one. Free molecules and solids were relaxed in rev-vdW-DF2 too, in cells and meshes of their own, and each method has one cutoff for them and the slab. Atoms count as bonded within 1.22 times the sum of their covalent radii plus 0.1 Å, and hollows of different stacking aren't told apart. Wavenumbers are with the slab held still, so by the reduced mass the stretch of a bond to one of its atoms is too low, by up to about half where that atom is much the lighter.", "search": "The learned potential PET-MAD relaxed 112 starts, which were made by docking it at random sites. It then tried 64 changes to the lowest. Another learned potential relaxed 144 more starts. DFT relaxed 5 of the proposed structures.", "known_errors": ["Against 9 binding energies of H, O and small molecules on Ru, Rh and Ir, derived from measurements, the mean absolute error was 0.33 eV (29% of the mean size) in rev-vdW-DF2, 0.49 (43%) in r²SCAN+rVV10, 0.33 (29%) in optB88-vdW and 0.29 (25%) in RPBE. In rev-vdW-DF2, all of them were too strong. RPBE's error is mostly that of NH₃ and two alkanes, which it binds too weakly or not at all. In rev-vdW-DF2, 7 differences between them of over 0.2 eV (0.61 on average) were 25% off, and 100% had the right sign. So rev-vdW-DF2 missed our pass mark (0.2 eV and 25%, with differences under 50% off and 85% right in sign). Trends between faces are barely tested. No measured case had a halogen, a precursor or a large ligand, or was on Mo or a compound.", "In all 26 whole reactions that were checked against tabulated enthalpies (of metal halides, carbonyls and RuO₄), all four methods put the way from the gaseous precursor to the film too far uphill, by a mean 1.6 to 1.9 eV a molecule (47% to 57% of the mean size). Their spread doesn't show this error, and how it's shared among the steps is unknown.", "A random 75 early fragments were searched again, about three times as hard and from another seed. In rev-vdW-DF2 that found a state over 0.1 eV lower (3% of a mean formation energy) in 6 of them, by at most 0.8 eV. The larger ones among them had had about 50 to 65 starts on PET-MAD, where later ones have 112."], "first_starts_that_became_something_else_on_PET-MAD": {"AlH(CH3)* + Cl*": 6, "AlHCl* + CH3*": 4, "Al(CH3)Cl* + H*": 4}, "adsorption_energy_eV": {"reaction": "AlH(CH3)Cl(g) → AlH(CH3)Cl*", "rev-vdW-DF2": -2.53, "r²SCAN+rVV10": -2.78, "optB88-vdW": -2.56, "RPBE": -1.86, "range": "0.92 eV, 38% of their mean size (0.25 eV without RPBE)", "signs": "agree"}, "formation_energy_eV": {"reaction": "Al(solid) + CH4(g) + HCl(g) → AlH(CH3)Cl* + 0.5 H2(g)", "rev-vdW-DF2": -2.56, "r²SCAN+rVV10": -2.72, "optB88-vdW": -2.8, "RPBE": -1.85, "range": "0.95 eV, 38% of their mean size (0.24 eV without RPBE)", "signs": "agree"}, "desorption": {"about": "Whole, by detailed balance with an ideal gas, assuming that every collision sticks with no barrier, on 15 sites a nm². It may react sooner. The adsorbate's atoms vibrate harmonically on a rigid slab, with imaginary modes and those under 50 cm⁻¹ raised to that, which understates the entropy of what is loosely bound.", "°C": [200, 300, 400], "rev-vdW-DF2_zero_point_change_on_adsorbing_eV": 0.05, "free_energy_of_adsorption_at_10_Pa_eV": {"rev-vdW-DF2": [-1.19, -0.92, -0.66], "r²SCAN+rVV10": [-1.43, -1.16, -0.9], "optB88-vdW": [-1.21, -0.95, -0.68], "RPBE": [-0.51, -0.24, 0.02]}, "log10_rate_constant_per_s": {"rev-vdW-DF2": [-8.7, -4.2, -1.0], "r²SCAN+rVV10": [-11.3, -6.3, -2.9], "optB88-vdW": [-9.0, -4.4, -1.2], "RPBE": [-1.5, 1.8, 4.0], "range": [9.8, 8.1, 6.9], "range_without_RPBE": [2.6, 2.1, 1.9]}}, "in_rev-vdW-DF2": {"bonded": "Al to 2 Al; Cl to 1 Al; H to 1 Al", "bonds_to_the_slab_Å": {"Al1–Al(s)": [2.6, 2.87], "Cl6–Al(s)": [2.34], "H7–Al(s)": [1.7]}, "own_bonds_Å": {"Al1–C2": 1.96, "C2–H3": 1.1, "C2–H4": 1.1, "C2–H5": 1.1, "Al1–Cl6": 2.41, "Al1–H7": 1.78}, "bader_charge_e": -1.19, "bader_charges_e": {"Al1": 1.23, "C2": -0.71, "H3": 0.0, "H4": 0.01, "H5": 0.01, "Cl6": -0.89, "H7": -0.84}, "work_function_eV": {"clean": 4.22, "with_it": 4.25}, "largest_move_of_a_slab_atom_Å": 0.11, "wavenumbers_cm-1": "51 74 78 92 115 171 194 207 265 601 624 640 656 1091 1171 1397 1399 1501 2935 3012 3019", "poses_and_their_eV_above_it_on_the_structures_mesh": [["Al to 2 Al; Cl to 1 Al; H to 1 Al", 0.0], ["Al to 2 Al; Cl to 1 Al; H to 1 Al", 0.02], ["Al to 4 Al; Cl to 1 Al; H to 1 Al", 0.2]], "structure_Å": "Al1 0.00 0.00 2.28; C2 -0.45 0.17 4.18; H3 -1.48 0.52 4.30; H4 -0.36 -0.80 4.69; H5 0.22 0.88 4.69; Cl6 2.40 -0.23 2.33; H7 0.31 1.64 1.67; Al(s) 0.37 1.67 -0.02; Al(s) -1.15 -0.81 0.09; Al(s) 2.80 0.02 0.03"}, "run_times": ["a search for a fragment's poses with the learned potential PET-MAD (91 atoms): 503 s on 16 vCPUs (AMD EPYC).", "relaxations with a learned potential, and not DFT (91 atoms): 10 s on one shared H100.", "rev-vdW-DF2 relaxation of a slab, 6 runs (84 to 91 atoms): 53 to 328 s each on 16 vCPUs (AMD EPYC, Intel Xeon).", "rev-vdW-DF2 single point on a slab, with a search for lower electronic states, 3 runs (84 to 91 atoms): 37 to 360 s each on 16 vCPUs (AMD EPYC, Intel Xeon).", "r²SCAN+rVV10 single point on a slab, with a search for lower electronic states, 2 runs (84 to 91 atoms): 130 to 579 s each on 16 vCPUs (AMD EPYC, Intel Xeon).", "optB88-vdW single point on a slab, with a search for lower electronic states, 2 runs (84 to 91 atoms): 61 to 73 s each on 16 vCPUs (AMD EPYC, Intel Xeon).", "RPBE single point on a slab, with a search for lower electronic states, 2 runs (84 to 91 atoms): 39 to 44 s each on 16 vCPUs (AMD EPYC, Intel Xeon).", "rev-vdW-DF2 force constants of an adsorbate by finite differences in the DFT code, 2 runs (91 atoms): 265 to 690 s each on 16 vCPUs (AMD EPYC, Intel Xeon)."]}